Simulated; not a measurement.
{"formula": "Ca6InGa2", "space_group": "Immm", "property": "magnetic ground state among collinear orders", "method": {"name": "r²SCAN", "program": "dft", "known_error": "On metals with no moment on V to Ni or in an f shell in our tests, it told rightly whether a magnet has a net moment or is an antiferromagnet in 4 of 7, gave moments to 7 of 18 that have no magnetic order, and made weak magnets' moments several times too large. Its competing phases and elements may have used any of our builds. Put on one zero, their energies agreed within 0.13 meV per atom in nine of ten, but about one magnetic run in fifty ended in another state."}, "notes": ["The moments are spins alone, and a site's is that within a sphere whose radius is about 0.4 of its atom's shortest bond.", "A label such as Ca1 counts that element's sites, in the structure's order.", "The polarisation is averaged over about 0.1 eV."], "caution": "Some of these results are doubtful; see the notes after them.", "values": {"magnetic_order": "ferromagnetic", "kind_of_order_is_decided_in_this_method": false, "net_moment_μB_per_formula_unit": 0.4, "magnetisation_T": 0.016, "site_moments_μB": {"Ca1": 0.03, "Ga1": -0.11, "Ga2": -0.03}, "spin_polarisation_at_fermi_level_percent": 27, "list_of_orders": [{"order": "parallel spins", "energy_meV_per_magnetic_atom": 0}, {"order": "no moments", "energy_meV_per_magnetic_atom": 64}]}, "structure": {"cell": {"a": 9.996, "b": 10.159, "c": 11.15}, "sites": [["Ca", "8l", 0, 0.1909, 0.2495], ["Ca", "8m", 0.3148, 0, 0.336], ["Ca", "8n", 0.2817, 0.1808, 0], ["In", "2a", 0, 0, 0], ["In", "2c", 0.5, 0.5, 0], ["Ga", "4g", 0, 0.32, 0], ["Ga", "4j", 0.5, 0, 0.1145]], "relaxed_in": "r²SCAN", "starting_structure": "a calculated one from the Alexandria database"}, "ground_state": {"method": "r²SCAN", "program": "dft", "energy_above_hull_meV_per_atom": 34}, "notes_on_the_results": {"notes": ["By their coarse meshes of k-points, the list's energies can be several meV off.", "The magnetic order is undecided, since no order with opposed spins was tried. The values are for parallel spins. DFT often gives a metal weak moments that the real one lacks, so this one's may not be real.", "This is the lowest state found from two collinear starts. The list's distances and energies, per magnetic atom, are from rougher runs with fewer k-points, on the structure relaxed from parallel spins. With the two compared states relaxed and with the full k-points, the best other state lies 63 meV per magnetic atom higher. Most of the moment lies outside the spheres of the atoms that count as magnetic, so these energies aren't couplings between those atoms' spins. The atoms that count as magnetic here are half of the Ga."]}}